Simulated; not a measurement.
{"formula": "Zr2TiNi2Pd2As4", "space_group": "Pm", "property": "electric field gradients and quadrupole couplings", "method": {"name": "r²SCAN", "program": "our DFT code", "known_error": "In our tests on 74 crystals, 83 quadrupole couplings of various elements lay typically 10% from the measured ones, and within 25% four times in five, though small ones can be far off."}, "notes": ["The gradients are for atoms at rest. Vzz is the tensor's principal value of largest size. A coupling is the size of eQVzz/h, for the isotope's tabulated quadrupole moment Q (Stone, IAEA, INDC(NDS)-0833, 2021). A site's number counts its element's sites in the structure's order."], "caution": "Some of these results are doubtful; see the notes after them.", "structure": {"cell": {"a": 6.4, "b": 3.799, "c": 7.487, "beta": 91.45}, "sites": [["Zr", "1a", 0, 0, 0], ["Zr", "1b", 0.0709, 0.5, 0.3714], ["Ti", "1a", 0.5012, 0, 0.8686], ["Ni", "1a", 0.3943, 0, 0.2426], ["Ni", "1b", 0.6772, 0.5, 0.127], ["Pd", "1a", 0.8971, 0, 0.6198], ["Pd", "1b", 0.1862, 0.5, 0.7459], ["As", "1a", 0.3305, 0, 0.5537], ["As", "1a", 0.7625, 0, 0.3013], ["As", "1b", 0.3089, 0.5, 0.0691], ["As", "1b", 0.7603, 0.5, 0.815]], "relaxed_in": "r²SCAN", "starting_structure": "a calculated one from the Open Quantum Materials Database"}, "values": {"sites": {"Zr1": {"Vzz_1e21_V_per_m2": -3.33, "asymmetry": 0.14, "isotope": "91Zr", "quadrupole_coupling_size_MHz": 14.2, "highest_NQR_line_MHz": 4.24}, "Zr2": {"Vzz_1e21_V_per_m2": -5.61, "asymmetry": 0.79, "isotope": "91Zr", "quadrupole_coupling_size_MHz": 23.9, "highest_NQR_line_MHz": 6.54}, "Ti": {"Vzz_1e21_V_per_m2": 0.72, "asymmetry": 0.96, "isotope": "49Ti", "quadrupole_coupling_size_MHz": 4.28, "highest_NQR_line_MHz": 0.827}, "Ni1": {"Vzz_1e21_V_per_m2": 1.25, "asymmetry": 0.89, "isotope": "61Ni", "quadrupole_coupling_size_MHz": 4.91, "highest_NQR_line_MHz": 2.76}, "Ni2": {"Vzz_1e21_V_per_m2": 0.83, "asymmetry": 0.04, "isotope": "61Ni", "quadrupole_coupling_size_MHz": 3.26, "highest_NQR_line_MHz": 1.63}, "Pd1": {"Vzz_1e21_V_per_m2": null}, "Pd2": {"Vzz_1e21_V_per_m2": null}, "As1": {"Vzz_1e21_V_per_m2": 15.2, "asymmetry": 0.74, "Vzz_axis": "at 49° to its shortest bond (to Ni)", "isotope": "75As", "quadrupole_coupling_size_MHz": 114, "highest_NQR_line_MHz": 62.2}, "As2": {"Vzz_1e21_V_per_m2": -0.74, "asymmetry": 0.38, "Vzz_axis": "along b", "isotope": "75As", "quadrupole_coupling_size_MHz": 5.6, "highest_NQR_line_MHz": 2.87}, "As3": {"Vzz_1e21_V_per_m2": 3.74, "asymmetry": 0.36, "Vzz_axis": "towards a neighbouring Pd", "isotope": "75As", "quadrupole_coupling_size_MHz": 28.1, "highest_NQR_line_MHz": 14.4}, "As4": {"Vzz_1e21_V_per_m2": 11.6, "asymmetry": 0.05, "Vzz_axis": "at 14° to its shortest bond (to Ni)", "isotope": "75As", "quadrupole_coupling_size_MHz": 87.4, "highest_NQR_line_MHz": 43.7}}}, "ground_state": {"method": "r²SCAN", "program": "our DFT code", "energy_above_hull_meV_per_atom": 25, "magnetic_order": "none"}, "notes_on_the_results": {"notes": ["In 10²¹ V/m², Vzz comes out as −4.43 (asymmetry 0.07) at Pd1 and +3.12 (asymmetry 0.13) at Pd2. That isn't given as a value, since it's what is left of large parts that cancel, on which our codes have disagreed.", "By Löwdin's projections, As1's p orbital along the axis of Vzz holds 1.15 electrons, and the two across it 1.31 each on average; As3's p orbital along the axis of Vzz holds 1.31 electrons, and the two across it 1.32 each on average; As4's p orbital along the axis of Vzz holds 1.22 electrons, and the two across it 1.32 each on average. These counts move charge from anions to cations, so they compare only between sites with like neighbours, and to about 0.03 electron. In our tests an imbalance of under 0.2 electron followed the gradient poorly.", "The gradient at Ni1 and Ni2 is less sure than the known error says. In our repeats of gradients over 0.3 × 10²¹ V/m² that passed our other checks, our DFT code's and VASP's sizes differed by over a quarter at 17 of 48 sites of Ni and 12 of 44 of Ir, against 4% of all others.", "At Zr1, Zr2, Ti, Ni1 and Ni2, a coarser mesh of k-points may change the gradient by up to a quarter, or by 0.04 × 10²¹ V/m² where it is small.", "Where the asymmetry is near 1, Vzz's sign and axis say little."]}, "run_times": {"this_property": ["Our DFT code, r²SCAN single point with electric field gradients, 2 runs (11 atoms): 25 s (480 k-points) and 53 s (1,008 k-points) on 16 vCPUs (AMD EPYC).", "Our DFT code, r²SCAN single point (11 atoms, 480 k-points): 42 s on 16 vCPUs (AMD EPYC).", "Together these used 32 vCPU-minutes."]}}